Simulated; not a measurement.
{"series": "Wet etching by NH₃, with 3 further water molecules: Si(OSiH₃)₂R–OSiH₃", "what_changes": "the group R on the centre", "about": "These values are gathered from the members' own records, and the series may have further members that aren't given here. A pair of members is compared in the methods that have both. The methods disagree on it if two put it in opposite orders, each by more than any stated margin, and it's otherwise too close to tell if one is within that margin. Signs are counted likewise. A percentage is null where the mean size is within the margin. Agreement between methods doesn't show that they're right.", "quantities": [{"quantity": "the free-energy barrier at 25 °C, in kJ/mol, as the largest rise from the separate reactants, their complex or an intermediate", "methods_and_checks": ["Each cluster is a free molecule, whose name gives the bond that breaks after a dash, or as atoms 1 and 2 of its SMILES, and one step's rate isn't a film's etch rate. The functionals' values are def2-TZVPD single points by PySCF 2.15.1, in SMD water unless another continuum is named, on B3LYP-D4's structures, which a learned potential proposed, and with B3LYP-D4's vibrations. Any CCSD(T) is Psi4 1.11's DLPNO, with MP2's correction to the basis limit and ωB97M-V's solvation. The separate reactants are the cluster alone, and the etchant with its waters, each at 1 mol/L but for water, which is pure. Every method's barrier is along the path whose top is the lowest found by ωB97M-V, though it may start from a minimum beside that path, and every method's highest free energy is on that same path, which needn't be the lowest by the other methods. These calculations missed their check against measurements. ωB97M-V's barriers are 13 kJ/mol (17%) off on average for molecules in water, and order 49 of 53 clearly different pairs rightly, but its differences are about as far off as the measured ones are large. Against films' etch rates it's 27 kJ/mol (30%) off for Si, Ge and their compounds, and 44 (54%) too low for metals' oxides. It orders only 24 of 35 clear pairs of films rightly, and wrongly makes nitride faster than silica in dilute HF, and Ge slower than Si in H₂O₂."], "members": [{"member": "Si(OSiH₃)₂(OH)–OSiH₃", "note": "Associative.", "ωB97M-V": 113.2, "PBE0-D3(BJ)": 112.4, "r²SCAN-D4": 100.9, "LC-ωPBE-D3(BJ)": 108.8, "ωB97M-V in C-PCM": 114.2}, {"member": "Si(OSiH₃)₂F–OSiH₃", "note": "Associative. Its record lists a doubt.", "ωB97M-V": 78.5, "PBE0-D3(BJ)": 78.5, "r²SCAN-D4": 67.0, "LC-ωPBE-D3(BJ)": 73.0, "ωB97M-V in C-PCM": 86.0}, {"member": "Si(OSiH₃)₂(CH₃)–OSiH₃", "note": "Associative.", "ωB97M-V": 135.2, "PBE0-D3(BJ)": 131.8, "r²SCAN-D4": 129.1, "LC-ωPBE-D3(BJ)": 134.0, "ωB97M-V in C-PCM": 143.1}], "agreement": {"margin": 4.0, "all methods": {"on_each_member's_sign": {"agree": 3, "disagree": 0}, "on_each_pair's_order": {"agree": 3, "disagree": 0}}, "PBE0-D3(BJ) against ωB97M-V": {"on_each_member's_sign": {"agree": 3, "disagree": 0}, "on_each_pair's_order": {"agree": 3, "disagree": 0}, "mean_difference": -1.4, "mean_absolute_difference_as_percent_of_the_mean_size": 1.3, "mean_absolute_difference_in_changes_between_members_as_percent_of_their_mean_size": 6.0}, "r²SCAN-D4 against ωB97M-V": {"on_each_member's_sign": {"agree": 3, "disagree": 0}, "on_each_pair's_order": {"agree": 3, "disagree": 0}, "mean_difference": -9.97, "mean_absolute_difference_as_percent_of_the_mean_size": 9.1, "mean_absolute_difference_in_changes_between_members_as_percent_of_their_mean_size": 10.9}, "LC-ωPBE-D3(BJ) against ωB97M-V": {"on_each_member's_sign": {"agree": 3, "disagree": 0}, "on_each_pair's_order": {"agree": 3, "disagree": 0}, "mean_difference": -3.7, "mean_absolute_difference_as_percent_of_the_mean_size": 3.4, "mean_absolute_difference_in_changes_between_members_as_percent_of_their_mean_size": 7.6}, "ωB97M-V in C-PCM against ωB97M-V": {"on_each_member's_sign": {"agree": 3, "disagree": 0}, "on_each_pair's_order": {"agree": 3, "disagree": 0}, "mean_difference": 5.47, "mean_absolute_difference_as_percent_of_the_mean_size": 5.0, "mean_absolute_difference_in_changes_between_members_as_percent_of_their_mean_size": 12.2}}}, {"quantity": "the path's highest free energy above the separate reactants at 25 °C, in kJ/mol", "methods_and_checks": ["Each cluster is a free molecule, whose name gives the bond that breaks after a dash, or as atoms 1 and 2 of its SMILES, and one step's rate isn't a film's etch rate. The functionals' values are def2-TZVPD single points by PySCF 2.15.1, in SMD water unless another continuum is named, on B3LYP-D4's structures, which a learned potential proposed, and with B3LYP-D4's vibrations. Any CCSD(T) is Psi4 1.11's DLPNO, with MP2's correction to the basis limit and ωB97M-V's solvation. The separate reactants are the cluster alone, and the etchant with its waters, each at 1 mol/L but for water, which is pure. Every method's barrier is along the path whose top is the lowest found by ωB97M-V, though it may start from a minimum beside that path, and every method's highest free energy is on that same path, which needn't be the lowest by the other methods. These calculations missed their check against measurements. ωB97M-V's barriers are 13 kJ/mol (17%) off on average for molecules in water, and order 49 of 53 clearly different pairs rightly, but its differences are about as far off as the measured ones are large. Against films' etch rates it's 27 kJ/mol (30%) off for Si, Ge and their compounds, and 44 (54%) too low for metals' oxides. It orders only 24 of 35 clear pairs of films rightly, and wrongly makes nitride faster than silica in dilute HF, and Ge slower than Si in H₂O₂."], "members": [{"member": "Si(OSiH₃)₂(OH)–OSiH₃", "ωB97M-V": 113.2, "PBE0-D3(BJ)": 112.4, "r²SCAN-D4": 100.9, "LC-ωPBE-D3(BJ)": 108.8, "ωB97M-V in C-PCM": 114.2}, {"member": "Si(OSiH₃)₂F–OSiH₃", "ωB97M-V": 78.5, "PBE0-D3(BJ)": 78.5, "r²SCAN-D4": 67.0, "LC-ωPBE-D3(BJ)": 73.0, "ωB97M-V in C-PCM": 86.0}, {"member": "Si(OSiH₃)₂(CH₃)–OSiH₃", "ωB97M-V": 135.2, "PBE0-D3(BJ)": 131.8, "r²SCAN-D4": 129.1, "LC-ωPBE-D3(BJ)": 134.0, "ωB97M-V in C-PCM": 143.1}], "agreement": {"margin": 4.0, "all methods": {"on_each_member's_sign": {"agree": 3, "disagree": 0}, "on_each_pair's_order": {"agree": 3, "disagree": 0}}, "PBE0-D3(BJ) against ωB97M-V": {"on_each_member's_sign": {"agree": 3, "disagree": 0}, "on_each_pair's_order": {"agree": 3, "disagree": 0}, "mean_difference": -1.4, "mean_absolute_difference_as_percent_of_the_mean_size": 1.3, "mean_absolute_difference_in_changes_between_members_as_percent_of_their_mean_size": 6.0}, "r²SCAN-D4 against ωB97M-V": {"on_each_member's_sign": {"agree": 3, "disagree": 0}, "on_each_pair's_order": {"agree": 3, "disagree": 0}, "mean_difference": -9.97, "mean_absolute_difference_as_percent_of_the_mean_size": 9.1, "mean_absolute_difference_in_changes_between_members_as_percent_of_their_mean_size": 10.9}, "LC-ωPBE-D3(BJ) against ωB97M-V": {"on_each_member's_sign": {"agree": 3, "disagree": 0}, "on_each_pair's_order": {"agree": 3, "disagree": 0}, "mean_difference": -3.7, "mean_absolute_difference_as_percent_of_the_mean_size": 3.4, "mean_absolute_difference_in_changes_between_members_as_percent_of_their_mean_size": 7.6}, "ωB97M-V in C-PCM against ωB97M-V": {"on_each_member's_sign": {"agree": 3, "disagree": 0}, "on_each_pair's_order": {"agree": 3, "disagree": 0}, "mean_difference": 5.47, "mean_absolute_difference_as_percent_of_the_mean_size": 5.0, "mean_absolute_difference_in_changes_between_members_as_percent_of_their_mean_size": 12.2}}}, {"quantity": "the free energy of the whole reaction with the neutral reagent, between separate molecules with no explicit water at 25 °C, in kJ/mol", "methods_and_checks": ["Each cluster is a free molecule, whose name gives the bond that breaks after a dash, or as atoms 1 and 2 of its SMILES, and one step's rate isn't a film's etch rate. The functionals' values are def2-TZVPD single points by PySCF 2.15.1, in SMD water unless another continuum is named, on B3LYP-D4's structures, which a learned potential proposed, and with B3LYP-D4's vibrations. Any CCSD(T) is Psi4 1.11's DLPNO, with MP2's correction to the basis limit and ωB97M-V's solvation. The separate reactants are the cluster alone, and the etchant with its waters, each at 1 mol/L but for water, which is pure.", "Against eight measured equilibria, ωB97M-V's net reactions are 28 kJ/mol (109%) too favourable for the four in which HF replaces a borate's OH, and 6 (47%) off on average for the rest."], "members": [{"member": "Si(OSiH₃)₂(OH)–OSiH₃", "ωB97M-V": 49.3, "PBE0-D3(BJ)": 48.5, "r²SCAN-D4": 51.0, "LC-ωPBE-D3(BJ)": 49.7, "CCSD(T)": 52.3, "ωB97M-V in C-PCM": 55.4}, {"member": "Si(OSiH₃)₂F–OSiH₃", "ωB97M-V": 43.3, "PBE0-D3(BJ)": 41.8, "r²SCAN-D4": 45.3, "LC-ωPBE-D3(BJ)": 42.5, "CCSD(T)": 46.7, "ωB97M-V in C-PCM": 50.0}, {"member": "Si(OSiH₃)₂(CH₃)–OSiH₃", "ωB97M-V": 54.8, "PBE0-D3(BJ)": 53.8, "r²SCAN-D4": 56.4, "LC-ωPBE-D3(BJ)": 55.3, "CCSD(T)": 56.8, "ωB97M-V in C-PCM": 60.9}], "agreement": {"margin": 4.0, "all methods": {"on_each_member's_sign": {"agree": 3, "disagree": 0}, "on_each_pair's_order": {"agree": 3, "disagree": 0}}, "PBE0-D3(BJ) against ωB97M-V": {"on_each_member's_sign": {"agree": 3, "disagree": 0}, "on_each_pair's_order": {"agree": 3, "disagree": 0}, "mean_difference": -1.1, "mean_absolute_difference_as_percent_of_the_mean_size": 2.2, "mean_absolute_difference_in_changes_between_members_as_percent_of_their_mean_size": 6.1}, "r²SCAN-D4 against ωB97M-V": {"on_each_member's_sign": {"agree": 3, "disagree": 0}, "on_each_pair's_order": {"agree": 3, "disagree": 0}, "mean_difference": 1.77, "mean_absolute_difference_as_percent_of_the_mean_size": 3.6, "mean_absolute_difference_in_changes_between_members_as_percent_of_their_mean_size": 3.5}, "LC-ωPBE-D3(BJ) against ωB97M-V": {"on_each_member's_sign": {"agree": 3, "disagree": 0}, "on_each_pair's_order": {"agree": 3, "disagree": 0}, "mean_difference": 0.0333, "mean_absolute_difference_as_percent_of_the_mean_size": 1.2, "mean_absolute_difference_in_changes_between_members_as_percent_of_their_mean_size": 11.3}, "CCSD(T) against ωB97M-V": {"on_each_member's_sign": {"agree": 3, "disagree": 0}, "on_each_pair's_order": {"agree": 3, "disagree": 0}, "mean_difference": 2.8, "mean_absolute_difference_as_percent_of_the_mean_size": 5.7, "mean_absolute_difference_in_changes_between_members_as_percent_of_their_mean_size": 12.2}, "ωB97M-V in C-PCM against ωB97M-V": {"on_each_member's_sign": {"agree": 3, "disagree": 0}, "on_each_pair's_order": {"agree": 3, "disagree": 0}, "mean_difference": 6.3, "mean_absolute_difference_as_percent_of_the_mean_size": 12.8, "mean_absolute_difference_in_changes_between_members_as_percent_of_their_mean_size": 5.2}}}]}